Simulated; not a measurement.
{"formula": "CaHo2S4", "space_group": "Pnma", "property": "band gap", "method": {"name": "HSE06, without phonons or spin–orbit coupling", "program": "our DFT code", "known_error": "In our tests on six semiconductors with 4f electrons in the core, HSE06's gap was narrower than the measured one, mostly an edge of absorption, by 0.35 eV on average and by up to 0.6."}, "notes": ["Real 4f levels can lie within the gap, and absorb light below it.", "The remaining notes are on the crystal's structure and ground state.", "Ho is calculated as trivalent, with its 4f electrons held in the core, so their moment and levels are left out. Its PAW file is pslibrary's, regenerated with an added f projector that was set by agreement with VASP."], "caution": "The crystal's structure or ground state is in some doubt; see the notes after the results.", "structure": {"cell": {"a": 12.915, "b": 3.877, "c": 13.076}, "sites": [["Ca", "4c", 0.1306, 0.25, 0.0823], ["Ho", "4c", 0.3537, 0.25, 0.2972], ["Ho", "4c", 0.3925, 0.25, 0.9165], ["S", "4c", 0.0295, 0.25, 0.8821], ["S", "4c", 0.243, 0.25, 0.4741], ["S", "4c", 0.2823, 0.25, 0.7375], ["S", "4c", 0.4663, 0.25, 0.1174]], "relaxed_in": "r²SCAN", "starting_structure": "a calculated one from the Materials Project"}, "values": {"band_gap_eV": 2.41, "gap_type": "direct", "valence_top_at": "Γ", "conduction_bottom_at": "Γ", "least_direct_gap_eV": 2.41}, "ground_state": {"method": "r²SCAN", "program": "our DFT code", "energy_above_hull_meV_per_atom": 0, "band_gap_eV": 1.89, "magnetic_order_without_4f_moments": "none"}, "notes_on_the_results": {"notes": ["The remaining notes are on the crystal's structure and ground state.", "Learned potentials relaxed some other structures of this formula and put them higher, and DFT didn't calculate them, so one may still be lower."]}, "run_times": {"this_property": ["Our DFT code, HSE06 single point with band energies (28 atoms, 24 k-points, bands at 2 k-points): 5.6 min on 32 vCPUs (AMD EPYC)."]}}